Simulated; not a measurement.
{"formula": "MgCdTe2", "space_group": "P3m1", "property": "self-trapping of a carrier as a small polaron", "of": {"carrier": "hole"}, "method": {"name": "r²SCAN+rVV10 supercell at one k-point, searched from several distortions in PBEsol, with the carrier's self-interaction avoided by taking its energy from an orbital of the distorted, neutral cell and its forces from a run with a twentieth of it", "program": "VASP 6.6.1, with our DFT code for the permittivities", "known_error": "In 34 cases in oxides and halides, of which only three were free holes, it agreed with measurement on whether a carrier traps itself."}, "notes": ["A starting distortion around a single atom was calculated for Te, and for no other element.", "The values leave out spin–orbit coupling.", "The remaining notes are on the crystal's structure and ground state.", "The gap in r²SCAN+rVV10 is typically 20 to 30% too narrow, by our tests.", "With spin–orbit coupling a gap in r²SCAN+rVV10 is usually too narrow, so it needn't be nearer the real one than the gap without."], "caution": "Some of these results are doubtful; see the notes after them.", "values": {"trapping_energy_eV": 0.0}, "structure": {"cell": {"a": 4.584, "c": 7.483}, "sites": [["Mg", "1a", 0, 0, 0], ["Cd", "1b", "1/3", "2/3", 0.4951], ["Te", "1a", 0, 0, 0.6266], ["Te", "1b", "1/3", "2/3", 0.1175]], "relaxed_in": "r²SCAN+rVV10", "starting_structure": "a calculated one from the Alexandria database"}, "ground_state": {"method": "r²SCAN+rVV10", "program": "our DFT code", "energy_above_hull_meV_per_atom": 4, "magnetic_order": "none"}, "notes_on_the_results": {"notes": ["The supercell has 48 atoms, and its images lie 11.8 Å apart. In that cell, at one mean-value k-point, away from Γ, VASP relaxed five starting distortions with PBEsol, in which none bound the hole, and then the likeliest of them with r²SCAN+rVV10. In r²SCAN+rVV10, at that k-point, the undistorted cell's highest filled orbital is 87% on Te and 13% on Cd, counting only what lies within spheres about the atoms.", "No self-trapped hole was found. From the likeliest starting structure it spread too far to count as localised in both functionals, even when the forces that it exerts on the atoms were artificially increased. So the trapping energy is given as 0. A large polaron, wider than the cell, isn't ruled out.", "Another form of this crystal is 1 meV per atom lower, so this one may be unstable to a distortion that this supercell can't hold."]}, "run_times": {"this_property": ["Our DFT code, r²SCAN single point, 2 runs (4 atoms): 5 s (75 k-points) and 7 s (320 k-points) on 4 vCPUs (AMD EPYC).", "Our DFT code, r²SCAN single point with band energies, 2 runs (4 atoms, 75 k-points): 5 s (bands at 7 k-points) and 9 s (bands at 68 k-points) on 4 vCPUs (AMD EPYC).", "Our DFT code, r²SCAN DFPT Γ-point phonons, permittivity and Born charges with their ground state (4 atoms, 144 k-points, further k-points of its own for the field's response): 69 s on 4 vCPUs (AMD EPYC)."]}}